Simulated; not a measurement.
{"material": "amorphous La₀.₆Ba₀.₄O₁.₃ on Ge", "family": "amorphous insulators on silicon, germanium and other cubic channels", "design": {"channel": "Ge", "host": "La", "guest": "Ba", "share": 0.4, "nitrogen": 0}, "what": "one periodic stack of amorphous La₀.₆Ba₀.₄O₁.₃ and Ge(001), with two interfaces", "formula": "Ba19La28Ge88O77", "method": "A stack is periodic, with two abrupt interfaces on Ge(001), and has no native oxide, interlayer, hydrogen or fixed charge. The insulator has just enough extra anions to take the electrons of the faces' cut bonds. The insulator was melted and quenched between the faces by the learned potential PET-MAD, with every mass set to 25 u, under restraints that keep the channel whole, its back bonds free of anions, the anions apart and the film unpolarised. Then r²SCAN relaxed it for up to about eight steps at one k-point, with the channel's inner planes held, and lined up the two sides by the potentials at their atoms. The insulator's edges are medians over 6 cells of the glass alone, which PET-MAD quenched and r²SCAN relaxed. They are from PBE0 with 1/ε∞ of exact exchange, in one snapshot of PET-MAD's zero-point and 300 K vibrations. The channel's edges are HSE06's at r²SCAN's lattice, with the valence edge raised as spin–orbit coupling raises r²SCAN's. The code is our DFT code, but for the channel's lattice and spin–orbit shift and the glass's ε∞, which are VASP's.", "check_against_measurements": {"summary": "This method failed its check, against internal photoemission from one group on 12 channels and photoemission from seven groups on silicon. Between channels, a change in the insulator's conduction edge over the channel's valence edge was 0.68 eV off (root mean square), where 0.5 was allowed and predicting no change gives 0.70. A change of insulator was 0.69 eV off for electrons, against 0.64, and 0.87 for holes, against 0.92. Without silica, both were about twice as far off as predicting no change. Against internal photoemission, the conduction edges of insulators other than silica lay 0.5 eV too low on silicon, on average, and 0.5 eV too high on germanium. Barriers for holes were 0.7 eV too high on average, and Al₂O₃'s and HfO₂'s on silicon 0.9 to 2.3 eV too high. Nine of the alloy channels weren't compared, SiGe among them. The channel's gap, which the barrier for electrons subtracts, is unchecked, as are the density, the permittivity and the bonds.", "properties": {}}, "caveats": ["The potential feels no long-range field, and it sets where the ions near the interface end up, and so the interface's dipole. Melting eight pairs again in r²SCAN moved their mean barriers by up to 0.7 eV, and the standard errors leave that out.", "A stack has a gap if r²SCAN gives it over 0.3 eV at its one k-point. The others are averaged in, and the mean is unsound if they are the majority.", "By our own rule, a cell is partly crystallised if its cations' strongest Bragg peak is over half a perfect crystal's. Glassy ones have 0.15 to 0.4 of it, and some lie between.", "The hybrid's gaps of these glasses can miss those of real films by about 2 eV either way. Silica's is 9.9 eV against a measured 8.9 (Afanas'ev and Stesmans, 2000)."], "against_photoemission": "This very pair wasn't compared. In the check's Hf₂La₂O₇ on Ge, the insulator's conduction edge over the channel's valence edge is 0.71 eV above one group's measured value, and the barrier for holes is 0.65 eV below what follows from that group's gap of the insulator. This design may miss by another amount.", "this_stack": {"electron_barrier_ev": 2.048, "hole_barrier_ev": 1.845, "r2scan_gap_at_one_k_point_ev": 1.007}, "mean_of_all_stacks": {"electron_barrier_ev": 2.365, "hole_barrier_ev": 1.526, "percent_with_a_gap": 50.0}, "partly_crystallised": false, "strongest_bragg_peak_of_the_cations": 0.346, "mean_atom_of_the_channel_faces": {"bonds_to_insulator_anions": 2.0, "bonds_to_insulator_cations": 0.0, "bonds_along_the_face": 0.0, "share_with_under_four_bonds": 0.0}, "largest_force_left_ev_angstrom": 0.094, "quench_ps": 14.1, "structure_from_learned_potential": {"lattice_angstrom": [[11.361, 0.0, 0.0], [0.0, 11.361, 0.0], [0.0, 0.0, 37.167]], "sites_fractional": [["Ge", 0.0161, 0.0227, 0.3871], ["Ge", 0.2236, 0.2322, 0.3813], ["Ge", 0.9893, 0.4769, 0.3816], ["Ge", 0.265, 0.7715, 0.3854], ["Ge", 0.4771, 0.9793, 0.3823], ["Ge", 0.7673, 0.2623, 0.3845], ["Ge", 0.5174, 0.5238, 0.3834], ["Ge", 0.7292, 0.7439, 0.3745], ["Ge", 0.1213, 0.3695, 0.3417], ["Ge", 0.3694, 0.123, 0.3456], ["Ge", 0.1247, 0.8816, 0.3474], ["Ge", 0.3709, 0.6282, 0.3456], ["Ge", 0.6231, 0.3725, 0.3472], ["Ge", 0.8769, 0.1245, 0.3457], ["Ge", 0.6134, 0.8804, 0.3401], ["Ge", 0.881, 0.6248, 0.3445], ["Ge", 0.9956, 0.2464, 0.3049], ["Ge", 0.2483, 0.9994, 0.3064], ["Ge", 0.004, 0.7537, 0.3074], ["Ge", 0.2498, 0.5005, 0.3067], ["Ge", 0.4981, 0.249, 0.308], ["Ge", 0.751, 0.0025, 0.3063], ["Ge", 0.4943, 0.7466, 0.3047], ["Ge", 0.7493, 0.4984, 0.3072], ["Ge", 0.125, 0.125, 0.2675], ["Ge", 0.375, 0.375, 0.2675], ["Ge", 0.125, 0.625, 0.2675], ["Ge", 0.375, 0.875, 0.2675], ["Ge", 0.625, 0.125, 0.2675], ["Ge", 0.875, 0.375, 0.2675], ["Ge", 0.625, 0.625, 0.2675], ["Ge", 0.875, 0.875, 0.2675], ["Ge", 0.0, 0.0, 0.2293], ["Ge", 0.25, 0.25, 0.2293], ["Ge", 0.0, 0.5, 0.2293], ["Ge", 0.25, 0.75, 0.2293], ["Ge", 0.5, 0.0, 0.2293], ["Ge", 0.75, 0.25, 0.2293], ["Ge", 0.5, 0.5, 0.2293], ["Ge", 0.75, 0.75, 0.2293], ["Ge", 0.125, 0.375, 0.191], ["Ge", 0.375, 0.125, 0.191], ["Ge", 0.125, 0.875, 0.191], ["Ge", 0.375, 0.625, 0.191], ["Ge", 0.625, 0.375, 0.191], ["Ge", 0.875, 0.125, 0.191], ["Ge", 0.625, 0.875, 0.191], ["Ge", 0.875, 0.625, 0.191], ["Ge", 0.0, 0.25, 0.1528], ["Ge", 0.25, 0.0, 0.1528], ["Ge", 0.0, 0.75, 0.1528], ["Ge", 0.25, 0.5, 0.1528], ["Ge", 0.5, 0.25, 0.1528], ["Ge", 0.75, 0.0, 0.1528], ["Ge", 0.5, 0.75, 0.1528], ["Ge", 0.75, 0.5, 0.1528], ["Ge", 0.125, 0.125, 0.1146], ["Ge", 0.375, 0.375, 0.1146], ["Ge", 0.125, 0.625, 0.1146], ["Ge", 0.375, 0.875, 0.1146], ["Ge", 0.625, 0.125, 0.1146], ["Ge", 0.875, 0.375, 0.1146], ["Ge", 0.625, 0.625, 0.1146], ["Ge", 0.875, 0.875, 0.1146], ["Ge", 0.0033, 0.9987, 0.0756], ["Ge", 0.2566, 0.2419, 0.0751], ["Ge", 0.0052, 0.4987, 0.0745], ["Ge", 0.2463, 0.7499, 0.0762], ["Ge", 0.5073, 0.9968, 0.0741], ["Ge", 0.7472, 0.25, 0.0752], ["Ge", 0.5027, 0.4998, 0.0758], ["Ge", 0.7523, 0.7463, 0.074], ["Ge", 0.1327, 0.3675, 0.0377], ["Ge", 0.3918, 0.127, 0.0345], ["Ge", 0.1308, 0.8771, 0.0357], ["Ge", 0.3693, 0.6207, 0.0396], ["Ge", 0.6279, 0.3797, 0.0356], ["Ge", 0.8743, 0.1215, 0.0384], ["Ge", 0.6284, 0.8682, 0.0337], ["Ge", 0.8833, 0.6259, 0.0344], ["Ge", 0.9909, 0.2564, 0.0013], ["Ge", 0.2819, 0.9831, 0.9981], ["Ge", 0.9938, 0.7681, 0.9949], ["Ge", 0.2744, 0.4721, 0.9998], ["Ge", 0.494, 0.2746, 0.9936], ["Ge", 0.7737, 0.9825, 0.9974], ["Ge", 0.4716, 0.7574, 0.0001], ["Ge", 0.7767, 0.4811, 0.9975], ["Ba", 0.1755, 0.3253, 0.9179], ["Ba", 0.6445, 0.7819, 0.5519], ["O", 0.4329, 0.7523, 0.8921], ["O", 0.4752, 0.5179, 0.4289], ["O", 0.735, 0.514, 0.9534], ["O", 0.0225, 0.1004, 0.6034], ["O", 0.7525, 0.7422, 0.8936], ["La", 0.1684, 0.8293, 0.8286], ["O", 0.8768, 0.0024, 0.7538], ["O", 0.4365, 0.9596, 0.6933], ["La", 0.5908, 0.6054, 0.7498], ["La", 0.0478, 0.9823, 0.9347], ["O", 0.2996, 0.1154, 0.756], ["O", 0.8854, 0.368, 0.9865], ["O", 0.2689, 0.3116, 0.419], ["O", 0.1074, 0.379, 0.6584], ["O", 0.1545, 0.3149, 0.8473], ["O", 0.3728, 0.8646, 0.9783], ["O", 0.0431, 0.5097, 0.4252], ["La", 0.3668, 0.9672, 0.9026], ["O", 0.3749, 0.1698, 0.624], ["Ba", 0.4547, 0.7505, 0.6603], ["O", 0.1935, 0.8459, 0.7566], ["O", 0.1665, 0.5872, 0.8838], ["O", 0.7516, 0.0309, 0.6562], ["O", 0.7599, 0.9848, 0.8364], ["La", 0.6132, 0.052, 0.611], ["O", 0.5514, 0.0291, 0.8831], ["O", 0.8312, 0.3412, 0.6831], ["La", 0.2558, 0.6883, 0.9262], ["Ba", 0.864, 0.3931, 0.4664], ["O", 0.2611, 0.4143, 0.4917], ["O", 0.7638, 0.9795, 0.5756], ["O", 0.3598, 0.2926, 0.697], ["O", 0.2637, 0.4462, 0.5904], ["O", 0.6913, 0.2448, 0.8646], ["Ba", 0.6157, 0.2926, 0.6744], ["O", 0.5492, 0.4808, 0.643], ["O", 0.6019, 0.4072, 0.7361], ["O", 0.6213, 0.6168, 0.8114], ["La", 0.248, 0.6376, 0.7408], ["O", 0.5986, 0.1368, 0.7573], ["O", 0.9051, 0.613, 0.6289], ["O", 0.9401, 0.3655, 0.5966], ["O", 0.4477, 0.2484, 0.8222], ["La", 0.9504, 0.6497, 0.8899], ["O", 0.7576, 0.8074, 0.4171], ["O", 0.8002, 0.6104, 0.4712], ["Ba", 0.8744, 0.1846, 0.5577], ["O", 0.8736, 0.4818, 0.8722], ["O", 0.7412, 0.7116, 0.7287], ["O", 0.9963, 0.2484, 0.4998], ["La", 0.268, 0.5079, 0.4415], ["O", 0.6294, 0.634, 0.3918], ["La", 0.3065, 0.1082, 0.6774], ["La", 0.7233, 0.4625, 0.6042], ["O", 0.9886, 0.7187, 0.8335], ["La", 0.5059, 0.2527, 0.8905], ["Ba", 0.4175, 0.514, 0.5394], ["Ba", 0.9657, 0.7301, 0.442], ["O", 0.2994, 0.4417, 0.7654], ["O", 0.5238, 0.4614, 0.881], ["Ba", 0.8067, 0.2463, 0.7471], ["O", 0.8309, 0.3671, 0.8], ["O", 0.3172, 0.1612, 0.8885], ["O", 0.7468, 0.2113, 0.4285], ["Ba", 0.409, 0.9229, 0.4795], ["La", 0.5874, 0.0712, 0.818], ["O", 0.3573, 0.9502, 0.8323], ["La", 0.3476, 0.4318, 0.6474], ["La", 0.3878, 0.9226, 0.7541], ["O", 0.2072, 0.7157, 0.4256], ["O", 0.561, 0.2448, 0.9523], ["La", 0.4483, 0.2858, 0.7573], ["O", 0.0444, 0.241, 0.7652], ["O", 0.285, 0.5981, 0.676], ["La", 0.7073, 0.4397, 0.8399], ["Ba", 0.6898, 0.9463, 0.7185], ["O", 0.5393, 0.8656, 0.6041], ["La", 0.2542, 0.1533, 0.8257], ["Ba", 0.885, 0.5611, 0.6974], ["La", 0.0643, 0.5062, 0.6116], ["O", 0.7319, 0.0414, 0.9563], ["O", 0.4357, 0.7238, 0.731], ["Ba", 0.328, 0.4822, 0.8378], ["O", 0.0518, 0.7518, 0.9505], ["O", 0.0223, 0.1987, 0.9579], ["Ba", 0.226, 0.1935, 0.5749], ["O", 0.4855, 0.6636, 0.9631], ["O", 0.4668, 0.7012, 0.5006], ["La", 0.6225, 0.6812, 0.4601], ["O", 0.2083, 0.52, 0.96], ["O", 0.5428, 0.0249, 0.4223], ["O", 0.9164, 0.0572, 0.8974], ["O", 0.8952, 0.8889, 0.9802], ["La", 0.4874, 0.7652, 0.8321], ["O", 0.2777, 0.0987, 0.5093], ["O", 0.6439, 0.8885, 0.4834], ["La", 0.9653, 0.2297, 0.6502], ["Ba", 0.0261, 0.4586, 0.8099], ["La", 0.1527, 0.3433, 0.7248], ["Ba", 0.7971, 0.2528, 0.9308], ["La", 0.7359, 0.9476, 0.8973], ["O", 0.1022, 0.1375, 0.6917], ["La", 0.0738, 0.0359, 0.7502], ["O", 0.6922, 0.2563, 0.6019], ["O", 0.8719, 0.379, 0.3949], ["O", 0.2365, 0.0375, 0.9559], ["La", 0.6023, 0.6159, 0.9166], ["La", 0.7348, 0.9998, 0.443], ["O", 0.3703, 0.3635, 0.9786], ["Ba", 0.8195, 0.8136, 0.7958], ["O", 0.6375, 0.5475, 0.5592], ["O", 0.95, 0.9667, 0.4259], ["O", 0.569, 0.8866, 0.7874], ["O", 0.0966, 0.0171, 0.8151], ["Ba", 0.9025, 0.9144, 0.6213], ["O", 0.0658, 0.5251, 0.7382], ["O", 0.3773, 0.8716, 0.4025], ["O", 0.1777, 0.8749, 0.8943], ["Ba", 0.9174, 0.1497, 0.8343], ["O", 0.1233, 0.1297, 0.4042], ["O", 0.3187, 0.6889, 0.8081], ["La", 0.1753, 0.2208, 0.4764]]}, "structure_after_r2scan": {"lattice_angstrom": [[11.361, 0.0, 0.0], [0.0, 11.361, 0.0], [0.0, 0.0, 37.167]], "sites_fractional": [["Ge", 0.0181, 0.0238, 0.3862], ["Ge", 0.2243, 0.2339, 0.3806], ["Ge", 0.9888, 0.4776, 0.3809], ["Ge", 0.2662, 0.7724, 0.3846], ["Ge", 0.4798, 0.978, 0.3813], ["Ge", 0.7693, 0.2646, 0.3839], ["Ge", 0.5201, 0.5253, 0.3831], ["Ge", 0.7302, 0.7426, 0.3745], ["Ge", 0.1211, 0.3698, 0.3412], ["Ge", 0.3716, 0.1241, 0.3457], ["Ge", 0.1261, 0.8822, 0.3468], ["Ge", 0.3721, 0.6273, 0.3457], ["Ge", 0.6239, 0.3738, 0.3474], ["Ge", 0.8771, 0.1252, 0.3455], ["Ge", 0.6156, 0.8779, 0.3396], ["Ge", 0.8811, 0.6259, 0.3442], ["Ge", 0.9955, 0.2465, 0.3044], ["Ge", 0.2499, 0.0008, 0.306], ["Ge", 0.0041, 0.754, 0.3067], ["Ge", 0.2502, 0.5006, 0.3061], ["Ge", 0.4995, 0.2502, 0.3074], ["Ge", 0.7515, 0.0025, 0.3057], ["Ge", 0.4943, 0.7459, 0.3043], ["Ge", 0.7496, 0.4985, 0.3069], ["Ge", 0.125, 0.125, 0.2675], ["Ge", 0.375, 0.375, 0.2675], ["Ge", 0.125, 0.625, 0.2675], ["Ge", 0.375, 0.875, 0.2675], ["Ge", 0.625, 0.125, 0.2675], ["Ge", 0.875, 0.375, 0.2675], ["Ge", 0.625, 0.625, 0.2675], ["Ge", 0.875, 0.875, 0.2675], ["Ge", 0.0, 0.0, 0.2293], ["Ge", 0.25, 0.25, 0.2293], ["Ge", 0.0, 0.5, 0.2293], ["Ge", 0.25, 0.75, 0.2293], ["Ge", 0.5, 0.0, 0.2293], ["Ge", 0.75, 0.25, 0.2293], ["Ge", 0.5, 0.5, 0.2293], ["Ge", 0.75, 0.75, 0.2293], ["Ge", 0.125, 0.375, 0.191], ["Ge", 0.375, 0.125, 0.191], ["Ge", 0.125, 0.875, 0.191], ["Ge", 0.375, 0.625, 0.191], ["Ge", 0.625, 0.375, 0.191], ["Ge", 0.875, 0.125, 0.191], ["Ge", 0.625, 0.875, 0.191], ["Ge", 0.875, 0.625, 0.191], ["Ge", 0.0, 0.25, 0.1528], ["Ge", 0.25, 0.0, 0.1528], ["Ge", 0.0, 0.75, 0.1528], ["Ge", 0.25, 0.5, 0.1528], ["Ge", 0.5, 0.25, 0.1528], ["Ge", 0.75, 0.0, 0.1528], ["Ge", 0.5, 0.75, 0.1528], ["Ge", 0.75, 0.5, 0.1528], ["Ge", 0.125, 0.125, 0.1146], ["Ge", 0.375, 0.375, 0.1146], ["Ge", 0.125, 0.625, 0.1146], ["Ge", 0.375, 0.875, 0.1146], ["Ge", 0.625, 0.125, 0.1146], ["Ge", 0.875, 0.375, 0.1146], ["Ge", 0.625, 0.625, 0.1146], ["Ge", 0.875, 0.875, 0.1146], ["Ge", 0.0031, 0.9984, 0.0765], ["Ge", 0.2545, 0.2439, 0.0756], ["Ge", 0.0027, 0.5006, 0.0753], ["Ge", 0.2472, 0.7486, 0.0767], ["Ge", 0.5044, 0.9994, 0.0752], ["Ge", 0.7477, 0.2504, 0.0767], ["Ge", 0.5011, 0.5006, 0.0769], ["Ge", 0.7501, 0.7492, 0.0752], ["Ge", 0.13, 0.371, 0.0387], ["Ge", 0.3862, 0.1259, 0.0351], ["Ge", 0.128, 0.8746, 0.037], ["Ge", 0.3719, 0.6222, 0.0399], ["Ge", 0.6254, 0.3779, 0.0382], ["Ge", 0.8758, 0.1248, 0.0405], ["Ge", 0.6267, 0.8733, 0.0356], ["Ge", 0.8781, 0.6276, 0.036], ["Ge", 0.987, 0.2608, 0.0025], ["Ge", 0.2763, 0.9793, 0.9995], ["Ge", 0.9852, 0.7715, 0.9972], ["Ge", 0.2721, 0.4758, 0.0013], ["Ge", 0.4919, 0.2746, 0.9966], ["Ge", 0.7708, 0.9909, 0.0004], ["Ge", 0.476, 0.7604, 0.0017], ["Ge", 0.7695, 0.4821, 0.0007], ["Ba", 0.1561, 0.3397, 0.9145], ["Ba", 0.6368, 0.795, 0.5529], ["O", 0.406, 0.7503, 0.8915], ["O", 0.4766, 0.5143, 0.4281], ["O", 0.7251, 0.5088, 0.9571], ["O", 0.0134, 0.1074, 0.603], ["O", 0.7425, 0.7612, 0.8984], ["La", 0.1461, 0.8356, 0.8271], ["O", 0.8639, 0.0147, 0.7545], ["O", 0.4268, 0.9707, 0.6935], ["La", 0.5775, 0.6119, 0.7494], ["La", 0.032, 0.9878, 0.9354], ["O", 0.2888, 0.1257, 0.7572], ["O", 0.8797, 0.3712, 0.9904], ["O", 0.2674, 0.3136, 0.4184], ["O", 0.1085, 0.3869, 0.6571], ["O", 0.1395, 0.3253, 0.846], ["O", 0.3702, 0.8626, 0.9822], ["O", 0.0449, 0.5124, 0.4238], ["La", 0.3451, 0.9682, 0.9001], ["O", 0.3758, 0.17, 0.621], ["Ba", 0.448, 0.7601, 0.66], ["O", 0.1794, 0.8556, 0.7546], ["O", 0.1347, 0.5758, 0.8867], ["O", 0.7346, 0.0473, 0.6571], ["O", 0.7425, 0.9903, 0.8381], ["La", 0.5985, 0.0654, 0.6111], ["O", 0.5312, 0.0315, 0.8853], ["O", 0.8296, 0.3539, 0.6841], ["La", 0.2323, 0.6891, 0.9239], ["Ba", 0.8668, 0.3964, 0.4663], ["O", 0.2578, 0.4196, 0.4907], ["O", 0.7518, 0.9928, 0.5759], ["O", 0.3582, 0.2984, 0.6954], ["O", 0.2597, 0.4587, 0.5899], ["O", 0.6731, 0.2402, 0.8676], ["Ba", 0.6153, 0.3024, 0.6733], ["O", 0.5489, 0.4957, 0.6439], ["O", 0.6013, 0.4125, 0.7393], ["O", 0.5748, 0.6021, 0.8122], ["La", 0.2356, 0.6457, 0.7398], ["O", 0.5898, 0.1424, 0.7591], ["O", 0.8926, 0.6197, 0.6275], ["O", 0.9366, 0.3737, 0.5962], ["O", 0.4379, 0.2599, 0.8226], ["La", 0.9241, 0.6571, 0.8892], ["O", 0.7616, 0.8091, 0.4162], ["O", 0.8064, 0.6148, 0.4714], ["Ba", 0.8652, 0.1924, 0.5578], ["O", 0.7949, 0.5088, 0.8805], ["O", 0.7334, 0.7188, 0.7316], ["O", 0.9959, 0.2527, 0.4996], ["La", 0.2705, 0.5106, 0.4404], ["O", 0.6307, 0.6349, 0.3927], ["La", 0.3008, 0.1163, 0.6746], ["La", 0.7205, 0.477, 0.6038], ["O", 0.9682, 0.719, 0.8326], ["La", 0.4869, 0.2525, 0.8934], ["Ba", 0.4128, 0.5242, 0.5392], ["Ba", 0.9691, 0.732, 0.4411], ["O", 0.2922, 0.4483, 0.7643], ["O", 0.5057, 0.4569, 0.8838], ["Ba", 0.7987, 0.2575, 0.748], ["O", 0.8266, 0.3641, 0.8053], ["O", 0.2969, 0.1667, 0.8888], ["O", 0.7474, 0.213, 0.4276], ["Ba", 0.4094, 0.9268, 0.4779], ["La", 0.5694, 0.0741, 0.8191], ["O", 0.3393, 0.9563, 0.833], ["La", 0.3445, 0.4439, 0.647], ["La", 0.3746, 0.9298, 0.7535], ["O", 0.209, 0.7177, 0.4249], ["O", 0.5553, 0.2457, 0.9552], ["La", 0.4419, 0.2916, 0.7564], ["O", 0.036, 0.2486, 0.7651], ["O", 0.2778, 0.6079, 0.6748], ["La", 0.6724, 0.4273, 0.8373], ["Ba", 0.6745, 0.9592, 0.719], ["O", 0.5294, 0.8765, 0.6049], ["La", 0.2387, 0.1633, 0.8241], ["Ba", 0.8773, 0.5744, 0.6969], ["La", 0.0599, 0.5143, 0.6113], ["O", 0.7321, 0.0527, 0.9599], ["O", 0.4234, 0.7327, 0.7309], ["Ba", 0.3232, 0.4862, 0.8356], ["O", 0.0338, 0.7493, 0.9528], ["O", 0.0166, 0.2068, 0.9592], ["Ba", 0.22, 0.2026, 0.574], ["O", 0.5117, 0.6787, 0.9646], ["O", 0.4644, 0.7099, 0.4986], ["La", 0.6273, 0.6852, 0.4614], ["O", 0.2094, 0.5219, 0.9613], ["O", 0.5463, 0.0223, 0.4211], ["O", 0.9061, 0.0708, 0.8988], ["O", 0.8914, 0.8958, 0.9849], ["La", 0.4643, 0.767, 0.8314], ["O", 0.2754, 0.1026, 0.5086], ["O", 0.6488, 0.891, 0.4827], ["La", 0.9597, 0.2418, 0.6495], ["Ba", 0.016, 0.4704, 0.8075], ["La", 0.1461, 0.348, 0.7243], ["Ba", 0.785, 0.2715, 0.9307], ["La", 0.7195, 0.9639, 0.899], ["O", 0.0971, 0.1457, 0.6914], ["La", 0.062, 0.0446, 0.7487], ["O", 0.6871, 0.2724, 0.6029], ["O", 0.8719, 0.3813, 0.3947], ["O", 0.2251, 0.0274, 0.9578], ["La", 0.6068, 0.6105, 0.915], ["La", 0.7392, 0.0021, 0.4421], ["O", 0.3705, 0.3666, 0.9835], ["Ba", 0.8053, 0.8275, 0.7949], ["O", 0.6291, 0.5619, 0.5583], ["O", 0.9536, 0.9682, 0.4253], ["O", 0.5552, 0.8881, 0.7882], ["O", 0.0826, 0.0238, 0.8138], ["Ba", 0.8883, 0.9276, 0.6223], ["O", 0.0565, 0.5303, 0.7379], ["O", 0.3776, 0.8732, 0.4013], ["O", 0.1514, 0.8729, 0.8941], ["Ba", 0.904, 0.1532, 0.8336], ["O", 0.1242, 0.1311, 0.403], ["O", 0.2921, 0.6952, 0.8075], ["La", 0.1742, 0.2255, 0.4759]]}, "definitions": "The barrier for holes is the channel's valence edge less the insulator's, and that for electrons is the insulator's conduction edge less the channel's. By our own rule, the glass's valence edge passes over one filled level for every 20 anions, which in oxides usually puts it 0.2 to 0.7 eV under the highest, and with nitrogen can put it further. Its conduction edge passes over up to as many empty levels that are spread over fewer than ten atoms.", "run_times": ["r²SCAN and HSE06 on the channel's crystal in our DFT code (8 atoms): 44 s on 16 vCPUs (Intel Xeon).", "melt, quench and vibrations of the glass with PET-MAD, 6 runs (92 atoms): 1,150 to 1,596 s each on 4 vCPUs (AMD EPYC).", "r²SCAN relaxation of the glass in our DFT code, 6 runs (92 atoms): 134 to 683 s each on 16 vCPUs (AMD EPYC, Intel Xeon).", "levels of the glass in our DFT code, once with HSE06 and twice with dielectric-dependent PBE0, 6 runs (92 atoms): 277 to 799 s each on 16 vCPUs (AMD EPYC, Intel Xeon).", "melt and quench of the insulator on the channel with PET-MAD, 10 runs (212 atoms): 581 to 972 s each on 16 vCPUs (AMD EPYC, Intel Xeon).", "r²SCAN relaxation of the stack in our DFT code, 10 runs (212 atoms): 430 to 1,170 s each on 16 vCPUs (AMD EPYC, Intel Xeon)."]}